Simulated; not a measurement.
{"fragment": "SiBr2", "formula": "SiBr2", "face": "NbSi₂(10-12)", "about": "Part of a network of reactions for the thermal atomic layer deposition of NbSi2 on itself. The slab was cut from the crystal at rev-vdW-DF2's lattice (a = 4.810, c = 6.607 Å), and is 7.6 Å thick, with its lowest 52% of atoms held and Si outermost. In rev-vdW-DF2 it had the lowest surface energy, by only 1 to 3%, of 24 endings of 6 low-index faces that aren't polar, each in its smallest cell, at chemical potentials midway between those of the film's equilibria with its two neighbouring solids. In rev-vdW-DF2's tests of this slab with Cl, CO and an adatom, a finer k-mesh than the energies' moved an energy of adsorption by up to 0.006 eV (0.5%), a wider cell (where the site was the same) by 0.01 eV (1.0%), and more held layers by 0.03 eV (2.5%), where the percentages are of those energies' mean size.", "method": "Plane-wave PAW DFT. rev-vdW-DF2 made the structures and vibrations, from starts that learned potentials proposed, and r²SCAN+rVV10, optB88-vdW and RPBE are single points on those structures. optB88-vdW is close kin to rev-vdW-DF2, so their agreement shows little, and RPBE has no dispersion, so it binds large fragments too weakly. A star marks what is adsorbed. Each fragment is alone in its cell on a clean face, where a film that grows is crowded and rough. Energies are electronic, with no zero-point energy unless they say so. The slab is Nb27Si60, with its lowest 45 atoms held, in a cell of 1.53 nm² by 25 Å, with a dipole correction. Its k-mesh is 2×2 shifted for structures and 3×3 shifted for energies, which are extrapolated from a Gaussian smearing of 0.2 eV. Each energy had a search for lower electronic states. rev-vdW-DF2's also tested for a magnet, and the other methods have spin only where it found one. Free molecules and solids were relaxed in rev-vdW-DF2 too, in cells and meshes of their own, and each method has one cutoff for them and the slab. Atoms count as bonded within 1.22 times the sum of their covalent radii plus 0.1 Å, and hollows of different stacking aren't told apart. Wavenumbers are with the slab held still, so by the reduced mass the stretch of a bond to one of its atoms is too low, by up to about half where that atom is much the lighter.", "search": "The learned potential PET-MAD relaxed 112 starts, which were made by docking it at random sites. It then tried 64 changes to the lowest. Another learned potential relaxed 144 more starts. DFT relaxed 5 of the proposed structures.", "known_errors": ["Against 9 binding energies of H, O and small molecules on Ru, Rh and Ir, derived from measurements, the mean absolute error was 0.33 eV (29% of the mean size) in rev-vdW-DF2, 0.49 (43%) in r²SCAN+rVV10, 0.33 (29%) in optB88-vdW and 0.29 (25%) in RPBE. In rev-vdW-DF2, all of them were too strong. RPBE's error is mostly that of NH₃ and two alkanes, which it binds too weakly or not at all. In rev-vdW-DF2, 7 differences between them of over 0.2 eV (0.61 on average) were 25% off, and 100% had the right sign. So rev-vdW-DF2 missed our pass mark (0.2 eV and 25%, with differences under 50% off and 85% right in sign). Trends between faces are barely tested. No measured case had a halogen, a precursor or a large ligand, or was on Mo or a compound.", "A random 75 early fragments were searched again, about three times as hard and from another seed. In rev-vdW-DF2 that found a state over 0.1 eV lower (3% of a mean formation energy) in 6 of them, by at most 0.8 eV. The larger ones among them had had about 50 to 65 starts on PET-MAD, where later ones have 112."], "first_starts_that_became_something_else_on_PET-MAD": {"SiBr* + Br*": 39, "2 Br* + Si*": 10}, "adsorption_energy_eV": {"reaction": "SiBr2(g) → SiBr2*", "rev-vdW-DF2": -2.1, "r²SCAN+rVV10": -2.38, "optB88-vdW": -2.02, "RPBE": -1.28, "range": "1.10 eV, 57% of their mean size (0.36 eV without RPBE)", "signs": "agree"}, "formation_energy_eV": {"reaction": "2 HBr(g) + SiH4(g) → SiBr2* + 3 H2(g)", "rev-vdW-DF2": -2.32, "r²SCAN+rVV10": -2.32, "optB88-vdW": -2.29, "RPBE": -1.42, "range": "0.90 eV, 43% of their mean size (0.03 eV without RPBE)", "signs": "agree"}, "desorption": {"about": "Whole, by detailed balance with an ideal gas, assuming that every collision sticks with no barrier, on 15 sites a nm². It may react sooner. The adsorbate's atoms vibrate harmonically on a rigid slab, with imaginary modes and those under 50 cm⁻¹ raised to that, which understates the entropy of what is loosely bound.", "°C": [200, 300, 400], "rev-vdW-DF2_zero_point_change_on_adsorbing_eV": 0.03, "free_energy_of_adsorption_at_10_Pa_eV": {"rev-vdW-DF2": [-0.78, -0.52, -0.26], "r²SCAN+rVV10": [-1.05, -0.79, -0.53], "optB88-vdW": [-0.7, -0.44, -0.18], "RPBE": [0.04, 0.3, 0.56]}, "log10_rate_constant_per_s": {"rev-vdW-DF2": [-4.5, -0.8, 1.8], "r²SCAN+rVV10": [-7.4, -3.2, -0.3], "optB88-vdW": [-3.6, -0.1, 2.4], "RPBE": [4.2, 6.4, 7.9], "range": [11.6, 9.6, 8.2], "range_without_RPBE": [3.8, 3.1, 2.7]}}, "in_rev-vdW-DF2": {"bonded": "Si to 1 Nb and 1 Si; Br to 1 Nb", "bonds_to_the_slab_Å": {"Si2–Si(s)": [2.41], "Si2–Nb(s)": [2.52], "Br3–Nb(s)": [2.88]}, "own_bonds_Å": {"Br1–Si2": 2.25, "Si2–Br3": 2.38}, "bader_charge_e": -0.34, "bader_charges_e": {"Br1": -0.62, "Si2": 0.85, "Br3": -0.57}, "work_function_eV": {"clean": 4.98, "with_it": 4.95}, "d_band_centre_of_the_bonded_atoms_when_clean_eV": 0.62, "largest_move_of_a_slab_atom_Å": 0.17, "wavenumbers_cm-1": "28 40 48 78 101 137 175 288 444", "poses_and_their_eV_above_it_on_the_structures_mesh": [["Si to 1 Nb and 1 Si; Br to 1 Nb", 0.0], ["Si to 1 Nb and 2 Si; Br to 1 Nb", 0.01], ["Si to 1 Nb and 1 Si", 0.03], ["Si to 1 Nb and 1 Si; Br to 1 Nb", 0.04], ["Br to 1 Nb; Si to 1 Nb and 1 Si", 0.04]], "structure_Å": "Br1 0.00 0.00 3.18; Si2 0.25 -1.19 1.29; Br3 0.56 -3.41 2.10; Nb(s) -0.16 -0.89 -1.18; Si(s) 2.30 -1.38 0.03; Nb(s) 1.23 -3.81 -0.67"}, "run_times": ["a search for a fragment's poses with the learned potential PET-MAD (90 atoms): 368 s on 16 vCPUs (AMD EPYC).", "relaxations with a learned potential, and not DFT (90 atoms): 15 s on one shared H100.", "rev-vdW-DF2 relaxation of a slab, 6 runs (87 to 90 atoms): 33 to 103 s each on 16 vCPUs (AMD EPYC).", "rev-vdW-DF2 single point on a slab, with a search for lower electronic states, 4 runs (87 to 90 atoms): 16 to 213 s each on 16 vCPUs (AMD EPYC).", "r²SCAN+rVV10 single point on a slab, with a search for lower electronic states, 2 runs (87 to 90 atoms): 89 to 105 s each on 16 vCPUs (AMD EPYC).", "optB88-vdW single point on a slab, with a search for lower electronic states, 2 runs (87 to 90 atoms): 35 to 48 s each on 16 vCPUs (AMD EPYC).", "RPBE single point on a slab, with a search for lower electronic states, 2 runs (87 to 90 atoms): 24 to 29 s each on 16 vCPUs (AMD EPYC).", "rev-vdW-DF2 force constants of an adsorbate by finite differences in the DFT code (90 atoms): 196 s on 16 vCPUs (AMD EPYC)."]}